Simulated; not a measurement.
{"formula": "KSbO3", "space_group": "R-3", "property": "band gap under pressure", "method": {"name": "r²SCAN, from cells of slightly less and more volume with the shape and atoms relaxed, at 0 K", "program": "dft", "known_error": "In our tests of r²SCAN on nine mostly stiff crystals without moments, the gap's dE/d ln V was on average 1.0 eV from the measured one and its dE/dP 7 meV per GPa, though a soft crystal's error per GPa can be many times that."}, "notes": ["The slopes leave out spin–orbit coupling, which can change them.", "The remaining notes are on the crystal's structure and ground state.", "A real form can lie above another if it is made at high pressure or temperature. DFT can also misrank two forms, as r²SCAN puts rutile above anatase, and hcp Co above bcc.", "The gap in r²SCAN is typically 20 to 30% too narrow, by our tests."], "caution": "The crystal's structure or ground state is in some doubt; see the notes after the results.", "values": {"gap_slope_with_pressure_meV_per_GPa": 71.1, "gap_slope_with_log_volume_eV": -5.0, "least_direct_gap_slope_with_log_volume_eV": -5.29, "hydrostatic_bulk_modulus_GPa": 70.3}, "structure": {"cell": {"a": 5.397, "c": 18.313}, "sites": [["K", "6c", 0, 0, 0.1416], ["Sb", "6c", 0, 0, 0.336], ["O", "18f", 0.0049, 0.4, 0.9379]], "relaxed_in": "r²SCAN", "starting_structure": "a calculated one from the Materials Project"}, "ground_state": {"method": "r²SCAN", "program": "dft", "energy_above_hull_meV_per_atom": 6, "band_gap_eV": 3.6, "band_gap_with_spin_orbit_eV": 3.6, "magnetic_order": "none"}, "notes_on_the_results": {"notes": ["With 2% less and more volume (steps of 0.02 in ln V), and the shape and atoms relaxed, the pressure changes by +1.50 and −1.31 GPa, which is a bulk modulus of 70.3 GPa. Each 1% of volume changes a by 0.20% and c by 0.61%.", "The r²SCAN gap changes by +101 meV when squeezed and by −99 meV when stretched, so dE/d ln V is −5.00 eV and dE/dP is 71.1 meV per GPa.", "The least direct gap changes by +108 meV when squeezed and by −104 meV when stretched, so its dE/d ln V is −5.29 eV and its dE/dP is 75.3 meV per GPa.", "The remaining notes are on the crystal's structure and ground state.", "The crystal lies 6 meV per atom above another structure of this formula, a measured one (COD 1011292) in space group Pn-3."]}, "run_times": {"this_property": ["r²SCAN relaxation in a fixed cell, 5 runs (10 atoms, 245 k-points): from 7 s (1 step) to 12 s (3 steps) on 16 vCPUs (AMD EPYC), summing to 48 s.", "r²SCAN single point with band energies, 3 runs (10 atoms, 81 k-points): from 12 s (bands at 52 k-points) to 12 s (bands at 54 k-points) on 4 vCPUs (AMD EPYC), summing to 36 s.", "Together these used 15 vCPU-minutes."]}}